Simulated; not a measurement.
{"series": "The ions of TaCl₃₋ₙIₙ, in the gas", "what_changes": "the number of Cl ligands that I replaces, n", "about": "These values are gathered from the members' own records, and the series may have further members that aren't given here. A pair of members is compared in the methods that have both. The methods disagree on it if two put it in opposite orders, each by more than any stated margin, and it's otherwise too close to tell if one is within that margin. Signs are counted likewise. A percentage is null where the mean size is within the margin. Agreement between methods doesn't show that they're right.", "quantities": [{"quantity": "the vertical ionisation energy, in eV", "methods_and_checks": ["Single points in PySCF, in a triple-zeta basis with diffuse functions (quadruple zeta for CCSD(T)), on ωB97X-D3(BJ) structures, with a shared spin–orbit shift and, unless the value is vertical, zero-point energy. A member may never have been made. The check that follows covers only the members that are marked as within it. On 24 measured vertical ionisation energies of transition metals' compounds (d⁰ and d¹⁰ halides and oxides, metallocenes and two carbonyls), ωB97M-V is off by a mean of 0.22 eV (2.3%), which passes the limit of 5% that was set beforehand, as do its trends."], "members": [{"member": "TaCl3", "note": "The methods disagree on the spin of TaCl3: the triplet is lower in PBE0-D3(BJ), by up to 0.03 eV. The relaxed TaCl3 is taken as the singlet in every method. In ωB97M-V, TaCl3 is a mixture of spins (⟨S²⟩ is 0.43, against 0.00 for a pure singlet), and no energy is corrected for that.", "ωB97M-V": 7.82, "PBE0-D3(BJ)": 7.65, "r²SCAN-D4": 7.6, "B2GP-PLYP-D3(BJ)": 7.61, "CCSD(T)": 7.68}, {"member": "TaCl2I", "note": "The singlet of TaCl2I lies too close to its triplet to be sure of its spin.", "ωB97M-V": 7.63, "PBE0-D3(BJ)": 7.52, "r²SCAN-D4": 7.4, "B2GP-PLYP-D3(BJ)": 7.35, "CCSD(T)": 7.41}, {"member": "TaI3", "note": "The singlet of TaI3 lies too close to its triplet to be sure of its spin.", "ωB97M-V": 7.26, "PBE0-D3(BJ)": 7.08, "r²SCAN-D4": 6.96, "B2GP-PLYP-D3(BJ)": 6.83, "CCSD(T)": 6.93}], "agreement": {"margin": 0.05, "all methods": {"on_each_member's_sign": {"agree": 3, "disagree": 0}, "on_each_pair's_order": {"agree": 3, "disagree": 0}}, "PBE0-D3(BJ) against ωB97M-V": {"on_each_member's_sign": {"agree": 3, "disagree": 0}, "on_each_pair's_order": {"agree": 3, "disagree": 0}, "mean_difference": -0.153, "mean_absolute_difference_as_percent_of_the_mean_size": 2.0, "mean_absolute_difference_in_changes_between_members_as_percent_of_their_mean_size": 12.5}, "r²SCAN-D4 against ωB97M-V": {"on_each_member's_sign": {"agree": 3, "disagree": 0}, "on_each_pair's_order": {"agree": 3, "disagree": 0}, "mean_difference": -0.25, "mean_absolute_difference_as_percent_of_the_mean_size": 3.3, "mean_absolute_difference_in_changes_between_members_as_percent_of_their_mean_size": 14.3}, "B2GP-PLYP-D3(BJ) against ωB97M-V": {"on_each_member's_sign": {"agree": 3, "disagree": 0}, "on_each_pair's_order": {"agree": 3, "disagree": 0}, "mean_difference": -0.307, "mean_absolute_difference_as_percent_of_the_mean_size": 4.1, "mean_absolute_difference_in_changes_between_members_as_percent_of_their_mean_size": 39.3}, "CCSD(T) against ωB97M-V": {"on_each_member's_sign": {"agree": 3, "disagree": 0}, "on_each_pair's_order": {"agree": 3, "disagree": 0}, "mean_difference": -0.23, "mean_absolute_difference_as_percent_of_the_mean_size": 3.0, "mean_absolute_difference_in_changes_between_members_as_percent_of_their_mean_size": 33.9}}}, {"quantity": "the adiabatic ionisation energy, in eV", "methods_and_checks": ["Single points in PySCF, in a triple-zeta basis with diffuse functions (quadruple zeta for CCSD(T)), on ωB97X-D3(BJ) structures, with a shared spin–orbit shift and, unless the value is vertical, zero-point energy. A member may never have been made. Each ion has the lowest form that any start reached. Other isomers weren't searched for, and may lie lower. The check that follows covers only the members that are marked as within it. On 23 measured adiabatic ionisation energies of transition metals' compounds (small oxides, carbonyls, Cp compounds and three monofluorides), ωB97M-V is off by a mean of 0.22 eV (2.9%), which passes the limit of 5% that was set beforehand, as do its trends."], "members": [{"member": "TaCl3", "note": "The methods disagree on the spin of TaCl3: the triplet is lower in PBE0-D3(BJ), by up to 0.03 eV. The relaxed TaCl3 is taken as the singlet in every method. In ωB97M-V, TaCl3 is a mixture of spins (⟨S²⟩ is 0.43, against 0.00 for a pure singlet), and no energy is corrected for that.", "ωB97M-V": 7.69, "PBE0-D3(BJ)": 7.52, "r²SCAN-D4": 7.49, "B2GP-PLYP-D3(BJ)": 7.5, "CCSD(T)": 7.59}, {"member": "TaCl2I", "note": "The singlet of TaCl2I lies too close to its triplet to be sure of its spin.", "ωB97M-V": 7.43, "PBE0-D3(BJ)": 7.33, "r²SCAN-D4": 7.23, "B2GP-PLYP-D3(BJ)": 7.19, "CCSD(T)": 7.29}, {"member": "TaI3", "note": "The singlet of TaI3 lies too close to its triplet to be sure of its spin.", "ωB97M-V": 7.16, "PBE0-D3(BJ)": 6.99, "r²SCAN-D4": 6.91, "B2GP-PLYP-D3(BJ)": 6.78, "CCSD(T)": 6.91}], "agreement": {"margin": 0.05, "all methods": {"on_each_member's_sign": {"agree": 3, "disagree": 0}, "on_each_pair's_order": {"agree": 3, "disagree": 0}}, "PBE0-D3(BJ) against ωB97M-V": {"on_each_member's_sign": {"agree": 3, "disagree": 0}, "on_each_pair's_order": {"agree": 3, "disagree": 0}, "mean_difference": -0.147, "mean_absolute_difference_as_percent_of_the_mean_size": 2.0, "mean_absolute_difference_in_changes_between_members_as_percent_of_their_mean_size": 13.2}, "r²SCAN-D4 against ωB97M-V": {"on_each_member's_sign": {"agree": 3, "disagree": 0}, "on_each_pair's_order": {"agree": 3, "disagree": 0}, "mean_difference": -0.217, "mean_absolute_difference_as_percent_of_the_mean_size": 2.9, "mean_absolute_difference_in_changes_between_members_as_percent_of_their_mean_size": 9.4}, "B2GP-PLYP-D3(BJ) against ωB97M-V": {"on_each_member's_sign": {"agree": 3, "disagree": 0}, "on_each_pair's_order": {"agree": 3, "disagree": 0}, "mean_difference": -0.27, "mean_absolute_difference_as_percent_of_the_mean_size": 3.6, "mean_absolute_difference_in_changes_between_members_as_percent_of_their_mean_size": 35.8}, "CCSD(T) against ωB97M-V": {"on_each_member's_sign": {"agree": 3, "disagree": 0}, "on_each_pair's_order": {"agree": 3, "disagree": 0}, "mean_difference": -0.163, "mean_absolute_difference_as_percent_of_the_mean_size": 2.2, "mean_absolute_difference_in_changes_between_members_as_percent_of_their_mean_size": 28.3}}}, {"quantity": "the adiabatic electron affinity, in eV", "methods_and_checks": ["Single points in PySCF, in a triple-zeta basis with diffuse functions (quadruple zeta for CCSD(T)), on ωB97X-D3(BJ) structures, with a shared spin–orbit shift and, unless the value is vertical, zero-point energy. A member may never have been made. Each ion has the lowest form that any start reached. Other isomers weren't searched for, and may lie lower. The check that follows covers only the members that are marked as within it. On 36 measured adiabatic electron affinities of transition metals' compounds (mostly oxides and carbonyls, with only two halides), ωB97M-V is off by a mean of 0.20 eV (9.8%), which passes the limit of 12% that was set beforehand, as do its trends."], "members": [{"member": "TaCl3", "note": "The methods disagree on the spin of TaCl3: the triplet is lower in PBE0-D3(BJ), by up to 0.03 eV. The relaxed TaCl3 is taken as the singlet in every method. In ωB97M-V, TaCl3 is a mixture of spins (⟨S²⟩ is 0.43, against 0.00 for a pure singlet), and no energy is corrected for that. Its own record has more doubts.", "ωB97M-V": 1.27, "PBE0-D3(BJ)": 1.42, "r²SCAN-D4": 1.28, "B2GP-PLYP-D3(BJ)": 1.24, "CCSD(T)": 1.3}, {"member": "TaCl2I", "note": "The singlet of TaCl2I lies too close to its triplet to be sure of its spin.", "ωB97M-V": 1.63, "PBE0-D3(BJ)": 1.62, "r²SCAN-D4": 1.56, "B2GP-PLYP-D3(BJ)": 1.51, "CCSD(T)": 1.6}, {"member": "TaI3", "note": "The singlet of TaI3 lies too close to its triplet to be sure of its spin.", "ωB97M-V": 2.03, "PBE0-D3(BJ)": 1.96, "r²SCAN-D4": 1.9, "B2GP-PLYP-D3(BJ)": 1.81, "CCSD(T)": 1.94}], "agreement": {"margin": 0.05, "all methods": {"on_each_member's_sign": {"agree": 3, "disagree": 0}, "on_each_pair's_order": {"agree": 3, "disagree": 0}}, "PBE0-D3(BJ) against ωB97M-V": {"on_each_member's_sign": {"agree": 3, "disagree": 0}, "on_each_pair's_order": {"agree": 3, "disagree": 0}, "mean_difference": 0.0233, "mean_absolute_difference_as_percent_of_the_mean_size": 4.7, "mean_absolute_difference_in_changes_between_members_as_percent_of_their_mean_size": 28.9}, "r²SCAN-D4 against ωB97M-V": {"on_each_member's_sign": {"agree": 3, "disagree": 0}, "on_each_pair's_order": {"agree": 3, "disagree": 0}, "mean_difference": -0.0633, "mean_absolute_difference_as_percent_of_the_mean_size": 4.3, "mean_absolute_difference_in_changes_between_members_as_percent_of_their_mean_size": 18.4}, "B2GP-PLYP-D3(BJ) against ωB97M-V": {"on_each_member's_sign": {"agree": 3, "disagree": 0}, "on_each_pair's_order": {"agree": 3, "disagree": 0}, "mean_difference": -0.123, "mean_absolute_difference_as_percent_of_the_mean_size": 7.5, "mean_absolute_difference_in_changes_between_members_as_percent_of_their_mean_size": 25.0}, "CCSD(T) against ωB97M-V": {"on_each_member's_sign": {"agree": 3, "disagree": 0}, "on_each_pair's_order": {"agree": 3, "disagree": 0}, "mean_difference": -0.03, "mean_absolute_difference_as_percent_of_the_mean_size": 3.0, "mean_absolute_difference_in_changes_between_members_as_percent_of_their_mean_size": 15.8}}}, {"quantity": "the peak of the total cross section for ionisation by electrons, in Å²", "methods_and_checks": ["The binary-encounter-Bethe (BEB) model, on PySCF's Hartree–Fock orbitals with its threshold moved to DFT's ionisation energy, or on G₀W₀'s levels from ωB97X-D3(BJ). Both have core potentials beyond Ne. On 1 measured peak cross section of a transition metal's compound, BEB on Hartree–Fock's levels is off by 0.30 Å² (2.0%), but that is too few to judge."], "members": [{"member": "TaCl3", "note": "The methods disagree on the spin of TaCl3: the triplet is lower in PBE0-D3(BJ), by up to 0.03 eV. The relaxed TaCl3 is taken as the singlet in every method. In ωB97M-V, TaCl3 is a mixture of spins (⟨S²⟩ is 0.43, against 0.00 for a pure singlet), and no energy is corrected for that.", "BEB on Hartree–Fock's levels": 13.6, "BEB on G₀W₀'s levels": 15.2}, {"member": "TaCl2I", "note": "The singlet of TaCl2I lies too close to its triplet to be sure of its spin.", "BEB on Hartree–Fock's levels": 15.4, "BEB on G₀W₀'s levels": 17.5}, {"member": "TaI3", "note": "The singlet of TaI3 lies too close to its triplet to be sure of its spin.", "BEB on Hartree–Fock's levels": 19.8, "BEB on G₀W₀'s levels": 22.2}], "agreement": {"BEB on G₀W₀'s levels against BEB on Hartree–Fock's levels": {"on_each_member's_sign": {"agree": 3, "disagree": 0}, "on_each_pair's_order": {"agree": 3, "disagree": 0}, "mean_difference": 2.03, "mean_absolute_difference_as_percent_of_the_mean_size": 12.5, "mean_absolute_difference_in_changes_between_members_as_percent_of_their_mean_size": 12.9}}}, {"quantity": "the mean static electronic polarisability, in Å³", "methods_and_checks": ["ωB97M-V without its VV10 term, in PySCF, with all electrons in x2c-TZVPPall and diffuse functions. The polarisability is the electronic part alone, from the dipole in small static fields. The check that follows covers only the members that are marked as within it. On 16 measured polarisabilities (of hydrides, halides, three metallocenes and OsO4), ωB97M-V is off by a mean of 0.31 Å³ (3.6%), which passes the limit of 6% that was set beforehand, as do its trends."], "members": [{"member": "TaCl3", "note": "The methods disagree on the spin of TaCl3: the triplet is lower in PBE0-D3(BJ), by up to 0.03 eV. The relaxed TaCl3 is taken as the singlet in every method. In ωB97M-V, TaCl3 is a mixture of spins (⟨S²⟩ is 0.43, against 0.00 for a pure singlet), and no energy is corrected for that.", "ωB97M-V": 13.2}, {"member": "TaCl2I", "note": "The singlet of TaCl2I lies too close to its triplet to be sure of its spin.", "ωB97M-V": 16.2}, {"member": "TaI3", "note": "The singlet of TaI3 lies too close to its triplet to be sure of its spin.", "ωB97M-V": 24.9}]}]}